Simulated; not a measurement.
{"formula": "TlMn2InCl6", "space_group": "C2/c", "property": "orbital make-up of the electronic states", "method": {"name": "r²SCAN+U+rVV10 (U = 1.7 eV on Mn), with Löwdin's projections of the states", "program": "our DFT code", "known_error": "In our tests on eleven compounds of Cr to Ni, VASP's U, which acts on other orbitals than our DFT code's, gave the d states 1 to 9 points more of the valence edge, in one made the lowest empty state another band's, and moved the d states' centre up by up to 0.4 eV and the anion's p down by up to 0.6 in the five where those were compared, while another choice of orbitals often changes a share by 10 to 60% of itself."}, "notes": ["Our DFT code projects the states on free atoms' orbitals, made orthogonal by Löwdin's method, and our own script averages over energy, so counts and shares are approximate.", "A shell's centre is the mean energy of the middle 80% of its filled states, over all its element's atoms, and its marks are the means around their 10% and 90% points. Its count includes its share of the bonds, so a formally empty shell has one too.", "Energies are from the valence-band top, and states are counted down to −12 eV, or −17 for Tl 6s, Tl 6p, In 5s, In 5p and Cl 3p. A shell may have gaps between its marks, so its centre is a mean and needn't be a level. Weight in a distant band can pull a mark far out, and the centre too.", "The U lowers the filled states of the shell that it acts on and raises the empty ones, so these figures depend on its size.", "The shares of the highest filled and the lowest empty state are means over any states that are degenerate with them. Those within 0.3 eV can differ, since a flatter band nearby can outweigh that state.", "The rest of the states lies in shells that aren't named, such as most elements' outer s, or in no orbital, as between the atoms. Most metals' empty p shells aren't projected on, so their neighbours' counts and shares take in part of that weight.", "These states are calculated without spin–orbit coupling, which would split In 5p and Tl 6p.", "The remaining notes are on the crystal's structure and ground state.", "In our tests on five chlorides and bromides, the gap in r²SCAN with a U was up to 1.5 eV too narrow.", "r²SCAN+U+rVV10 can choose the wrong magnetic order, or give one to a crystal that really has none."], "caution": "The crystal's structure or ground state is in some doubt; see the notes after the results.", "values": {"filled_shells": {"Tl 6s": {"electrons_per_atom": 2.0, "centre_eV": -3.6, "lower_mark_eV": -5.3, "upper_mark_eV": -1.0}, "Tl 6p": {"electrons_per_atom": 0.8, "centre_eV": null, "lower_mark_eV": null, "upper_mark_eV": -2.0}, "Mn 3d": {"electrons_per_atom": 5.2, "centre_eV": -3.52, "lower_mark_eV": -4.9, "upper_mark_eV": -1.6}, "In 5s": {"electrons_per_atom": 1.9, "centre_eV": -1.87, "lower_mark_eV": -5.0, "upper_mark_eV": -0.1}, "In 5p": {"electrons_per_atom": 0.8, "centre_eV": null, "lower_mark_eV": null, "upper_mark_eV": -1.6}, "Cl 3p": {"electrons_per_atom": 5.6, "centre_eV": -2.92, "lower_mark_eV": -4.8, "upper_mark_eV": -1.4}}, "shares_within_0.3_eV_of_the_valence_band_top_percent": {"In 5s": 48, "Cl 3p": 42, "Mn 3d": 4, "In 5p": 2, "the rest": 3}, "shares_within_0.3_eV_of_the_conduction_band_bottom_percent": {"In 5p": 62, "Mn 3d": 16, "Cl 3p": 8, "Tl 6p": 1, "In 5s": 1, "the rest": 13}, "shares_of_the_highest_filled_state_percent": {"In 5s": 60, "Cl 3p": 34, "Mn 3d": 3, "In 5p": 1, "the rest": 1}, "shares_of_the_lowest_empty_state_percent": {"In 5p": 64, "Mn 3d": 8, "Cl 3p": 8, "Tl 6p": 3, "the rest": 17}}, "structure": {"cell": {"a": 14.502, "b": 11.121, "c": 7.274, "beta": 103.35}, "sites": [["Tl", "4e", 0, 0.1795, 0.25], ["Mn", "8f", 0.2032, 0.114, 0.748], ["In", "4e", 0, 0.5469, 0.25], ["Cl", "8f", 0.1382, 0.3565, 0.1046], ["Cl", "8f", 0.1368, 0.294, 0.608], ["Cl", "8f", 0.1378, 0.0324, 0.0027]], "relaxed_in": "r²SCAN+U+rVV10 (U = 1.7 eV on Mn)", "starting_structure": "a calculated one from the Alexandria database"}, "ground_state": {"method": "r²SCAN+U+rVV10", "program": "our DFT code", "energy_above_hull_meV_per_atom": 100, "magnetic_order": "antiferromagnetic"}, "notes_on_the_results": {"notes": ["Part of Tl 6p lies far down, among the s bands, which pull its lower mark down to −15.4 eV, and can pull its centre too, which comes out at −5.75 eV, so neither is given as a value.", "Part of In 5p lies far down, among the s bands, which pull its lower mark down to −15.0 eV, and can pull its centre too, which comes out at −5.40 eV, so neither is given as a value.", "The remaining notes are on the crystal's structure and ground state.", "The crystal's relaxation moved far from the starting structure."]}, "run_times": {"this_property": ["Our DFT code, r²SCAN+U+rVV10 single point with density of states (20 atoms, 36 k-points, 392-point k-mesh for the density of states, spin-polarised): 6.2 min on 16 vCPUs (Intel Xeon)."]}}